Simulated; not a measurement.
{"formula": "LaSb5O12", "space_group": "R-3m", "property": "relaxed structure and formation energy", "method": {"name": "r²SCAN", "program": "our DFT code", "known_error": "On oxides and halides in our tests, it missed measured formation enthalpies by 0.07 eV per atom and volumes by 1% on average. Its competing phases and elements may have used any of our builds. Put on one zero, their energies agreed within 0.13 meV per atom in nine of ten, but about one magnetic run in fifty ended in another state."}, "notes": ["A learned potential took the relaxation's first steps, and DFT finished it. No distortion of lower symmetry was looked for, except any that an order of spins or orbitals brings, so the crystal may be unstable against one.", "The values with spin–orbit coupling rest on a further run, with no atom moved. All the others leave it out. In our tests on six compounds, our DFT code and VASP differed by 0.01 eV per atom on average in the coupling's effect on the formation energy.", "The hull is built from a list of measured and predicted phases of these elements, in the same method. Most of those were relaxed by a learned potential and then loosely by DFT, which in a few left the potential's cell as it was.", "A label such as Sb1 counts that element's sites, in the structure's order.", "The formation energy is relative to double hcp La, rhombohedral Sb and O₂ molecules.", "Our list of phases has no other structure of this formula, so none was compared.", "The gap in r²SCAN is typically 20 to 30% too narrow, by our tests."], "values": {"formation_energy_eV_per_atom": -1.88, "energy_above_hull_meV_per_atom": 0, "cohesive_energy_eV_per_atom": 4.7, "band_gap_eV": 3.91, "gap_is_direct": false, "least_direct_gap_eV": 4.08, "density_g_per_cm3": 6.12, "volume_Å3_per_atom": 14.17, "magnetic_order": "none", "formation_energy_with_spin_orbit_eV_per_atom": -1.869, "band_gap_with_spin_orbit_eV": 3.9, "least_direct_gap_with_spin_orbit_eV": 4.07, "dimensions_of_bonding": 3, "is_polar": false, "nearest_neighbours_Å": {"Sb–O": 1.98, "La–O": 2.68}, "neighbours": {"La": "12 O (6 at 2.68 and 6 at 2.72 Å) [LaO₁₂ icosahedron]", "Sb1": "3 O at 1.98 Å [SbO₃ trigonal pyramid]", "Sb2": "6 O at 1.98 Å [SbO₆ octahedron, angles 83 to 97°]", "O1": "2 Sb at 1.98 Å (135° apart) and 1 La at 2.72 Å", "O2": "2 Sb at 1.98 Å (135° apart) and 1 La at 2.68 Å"}, "shortest_distances_of_other_pairs_Å": {"La–Sb": 3.47, "Sb–Sb": 3.65}, "lowest_mixture_of_other_formulas": [{"formula": "SbO2", "space_group": "C2/c", "share_of_atoms": 0.667, "formation_energy_eV_per_atom": -1.499, "structure_is_from": "the Materials Project"}, {"formula": "LaSbO4", "space_group": "P2_1/c", "share_of_atoms": 0.333, "formation_energy_eV_per_atom": -2.58, "structure_is_from": "the Materials Project"}], "energy_above_that_mixture_meV_per_atom": -21}, "measured": ["Measured at an unlisted temperature: a = 7.271 Å and c = 16.467 Å (Ok et al., Journal of Materials Chemistry, 2003; COD 7204725). The relaxed volume is 1.5% larger. In the measured cell, the relaxed fractional coordinates put every atom within 0.02 Å of its measured place.", "Measured: volume 13.96 Å³/atom (293 K, diffraction)."], "structure": {"cell": {"a": 7.306, "c": 16.551}, "sites": [["La", "3a", 0, 0, 0], ["Sb", "6c", 0, 0, 0.3476], ["Sb", "9d", 0.5, 0, 0.5], ["O", "18h", 0.1247, 0.8753, 0.1338], ["O", "18h", 0.1316, 0.8684, 0.7167]], "relaxed_in": "r²SCAN", "before_relaxation": {"source": "a measured one from the Crystallography Open Database", "space_group": "R-3m", "cell": {"a": 7.271, "c": 16.467}, "sites": [["La", "3a", 0, 0, 0], ["Sb", "6c", 0, 0, 0.3483], ["Sb", "9d", 0.5, 0, 0.5], ["O", "18h", 0.1257, 0.8743, 0.1343], ["O", "18h", 0.1314, 0.8686, 0.7168]]}}, "notes_on_the_results": {"notes": ["Through its 12 O, La shares faces with 6 Sb, and corners with 6 Sb. Through its 3 O, Sb1 shares corners with 3 La and 3 Sb (Sb–O–Sb 135°). Through its 6 O, Sb2 shares faces with 2 La, and corners with 6 Sb (Sb–O–Sb 135°).", "The relaxed crystal is itself among the listed phases, one from the Materials Project, and the Materials Project or the COD lists a sample in its space group.", "No moments survive from a start with parallel spins.", "The band gap is indirect, from the zone-boundary point k = (0, 0.5, 1) to the zone-boundary point k = (0.5, 0, 0.5). The least direct gap lies at a point near k = (0.26, 0.27, 0.03). Here k is in the reciprocal axes of the conventional cell."]}, "run_times": {"relaxation_and_ground_state": ["Our DFT code, r²SCAN single point, 3 runs (18 atoms): from 4 s (3×3×3 k-mesh) to 27 s (175 k-points) on 4 vCPUs, summing to 50 s.", "Our DFT code, r²SCAN relaxation (18 atoms, 50 k-points, 5 steps): 12 s on 4 vCPUs (Intel Xeon 6975P-C).", "Our DFT code, r²SCAN single point with band energies, 3 runs (18 atoms, 50 k-points): from 9 s (bands at 15 k-points) to 20 s (bands at 36 k-points) on 4 vCPUs (Intel Xeon), summing to 39 s.", "Our DFT code, r²SCAN+SOC single point with band energies (18 atoms, 3×3×3 k-mesh, bands at 10 k-points): 39 s on 4 vCPUs (Intel Xeon Platinum 8488C).", "Together these used 9.3 vCPU-minutes."]}}